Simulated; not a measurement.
{"what": "The passage of one Se atom through monolayer h-BN with a single B vacancy whose 3 rim atoms are replaced by O.", "series": ["Non-metal atoms through monolayer h-BN with a single B vacancy whose 3 rim atoms are replaced by O (the atom changes)", "Se atoms through openings in monolayer h-BN (the opening changes)"], "method": "Plane-wave PAW DFT in VASP 6.6.1, with Gaussian smearing of 0.01 eV, and a correction of the energy for the cell's dipole. Structures, and every value that names no other method, are from r²SCAN+rVV10 on Γ alone, at its own lattice constant. Structures, paths and vibrations are on quicker settings (450 eV, coarser grids and softer datasets), and the values under energies are single points at 500 eV. At each minimum and top the next lower total moment was tried too. So was the next higher, if the free guest and the empty sheet have that much, if moments were opposed, or if the gap for turning a spin was under 1.2 eV. Where a low-lying state had two or more unpaired electrons on separate atoms, one start with those opposed was tried as well. The values of HSE06+D3(BJ), rev-vdW-DF2, RPBE+D3(0) are single points at those structures, from r²SCAN+rVV10's lowest spin state and any of another total within 0.4 eV, and not their own minima or saddles. D3 is added by the library dftd3, with no three-body term. The periodic cell is neutral, with one guest, and the sheet free-standing, with no substrate or field. Spin is collinear, with no spin–orbit coupling. Energies are static, with no zero-point or thermal terms, except where they say so.", "search": "The learned potential PET-MAD-S 1.6 proposed the structures: it dropped the atom on up to ten spots of each face (or of one, where they're alike) and put it at 16 random places in the sheet, all within 2.3 Å of the defect's middle, and relaxed 9 ways through, of which 2 had their minima relaxed in DFT. The minima and tops given here were then relaxed in r²SCAN+rVV10, with every atom free and the cell fixed, by our own optimiser. A hop's images were roughly relaxed across it, each with a spring to its proposed place, and its saddle was then converged with no spring. A saddle's order was tested only in the guest's own vibrations. The atom was also dropped into the widest channel in r²SCAN+rVV10 itself, and straight over the potential's best landing if that lay within the sheet and no other drop had reached it. The path is the lowest over all those hops, which may be joined through copies by symmetry. Hops that looked far lower than the highest weren't climbed. No path was tried on which the atom stays behind in place of one of the sheet's, or carries one away, so a lower route may exist.", "lab_check": "This kind missed its only measured barrier: r²SCAN+rVV10 gives 4.2 eV for H through flat graphene, four times the 1.0 eV that one lab infers for it (Sun et al., arXiv:1912.09220), perhaps of another process. H's binding to graphene is within 3% of a value inferred from its lifetime on graphite, and Si's bond in graphene's vacancy within 4% of its imaged length. Six of seven observed sites or moments are right. The exception is H on h-BN, which is seen on B in a thin film, and here rests unbonded. Nothing is checked for the chalcogenides, or for a barrier at a defect.", "known_errors": "The search can miss a lower path or minimum. Two random cases that were searched again, harder and from another seed, gave the same within 1 meV, which is too few to say how often. The cell's size is still untested for atoms. The other functionals are at the main one's lattice constant, so part of their spread is strain. In graphene and h-BN, RPBE gains about 0.8 eV for each Å by which the sheet's bonds lengthen in all, which can be most of a low barrier, and rev-vdW-DF2 a third of that. ", "definitions": "A minimum counts if the guest has pulled none of the sheet's atoms from its place and lies within 3.1 Å of the defect's axis, or else only where no other was found. A landing is the lowest such one that an atom dropped from that side relaxed into, which can lie within the sheet, or any lower one on the paths at over 0.5 Å from the middle on that side, if the way from there has the same top. A barrier is the path's top over that landing, so it leaves out the energy to get away again afterwards. The binding energy is the free atom's and the empty sheet's, less that of the deepest minimum that counts, which needn't lie on the path. A height is over the sheet's middle plane, as that lies about the atom. ", "empty_sheet": {"cell": "O3B35N33", "lattice_constant_A": 2.498, "faces_are_alike": true, "widest_straight_channel_radius_to_the_nuclei_A": 1.54, "buckling_A": 0.01, "cell_moment_muB": 0, "gap_between_the_cells_levels_at_Γ_eV": {"r²SCAN+rVV10": 5.28, "HSE06+D3(BJ)": 5.75}, "about": "It was relaxed from the lowest form that an earlier search, in our DFT code, had found from starts near the plain cut. One whose atoms have hopped to other sites could be lower.", "largest_move_as_the_opening_relaxed_A": 0.1}, "free_atom_moment_muB": {"r²SCAN+rVV10": 2.0, "HSE06+D3(BJ)": 2.0, "rev-vdW-DF2": 2.0, "RPBE+D3(0)": 2.0}, "outcome": "In r²SCAN+rVV10 the top lies 3.1 eV over the free atom, so a landed atom leaves the sheet more easily than it passes, unless leaving has as high a barrier, which wasn't calculated.", "energies": {"barrier_from_above_eV": {"r²SCAN+rVV10": 3.57, "HSE06+D3(BJ)": 3.65, "rev-vdW-DF2": 3.31, "RPBE+D3(0)": 3.23}, "binding_energy_eV": {"r²SCAN+rVV10": 0.49, "HSE06+D3(BJ)": 0.52, "rev-vdW-DF2": 0.7, "RPBE+D3(0)": 0.42}, "top_over_the_free_atom_eV": {"r²SCAN+rVV10": 3.09, "HSE06+D3(BJ)": 3.13, "rev-vdW-DF2": 2.62, "RPBE+D3(0)": 2.81}, "deepest_minimum_over_an_adatom_on_the_perfect_sheet_eV": {"r²SCAN+rVV10": -0.04, "HSE06+D3(BJ)": -0.04, "rev-vdW-DF2": -0.03, "RPBE+D3(0)": -0.01}, "top_over_an_adatom_on_the_perfect_sheet_eV": {"r²SCAN+rVV10": 3.54, "HSE06+D3(BJ)": 3.61, "rev-vdW-DF2": 3.28, "RPBE+D3(0)": 3.22}}, "agreement": {"barrier_from_above": "The 4 functionals span 0.42 eV (12% of r²SCAN+rVV10's value), and agree on the sign.", "binding_energy": "The 4 functionals span 0.28 eV (57% of r²SCAN+rVV10's value), and agree on the sign.", "top_over_the_free_atom": "The 4 functionals span 0.51 eV (17% of r²SCAN+rVV10's value), and agree on the sign."}, "the_guest's_vibrations_per_cm": {"about": "Harmonic, and negative where imaginary. The sheet is held still, so the top's lowest, which is taken as the one along the path, can be real. Those under about 100, or 200 for H, are within the noise.", "at_the_landing_from_above": [73, 78, 206], "at_the_top": [101, 278, 313]}, "what_zero_point_energy_would_add_to_the_barrier_eV": 0.01, "rates": {"about": "Passages a second of an atom at the upper landing, by harmonic transition-state theory with no tunnelling: the prefactor times exp(−barrier/kT). The prefactor has only the guest's own vibrations and zero-point energy, with the sheet held still and soft or imaginary modes taken as at least 50 cm⁻¹, so it's rough, by a factor of ten or more. It leaves out getting away on the far side, and the atom's leaving, pairing or etching the sheet by easier ways.", "at_25_C": {"log10_of_the_prefactor_per_s": 11.6, "log10_of_the_rate_per_s": {"r²SCAN+rVV10": -48.8, "HSE06+D3(BJ)": -50.1, "rev-vdW-DF2": -44.4, "RPBE+D3(0)": -43.0}, "spread_in_decades": 7.1}, "at_400_C": {"log10_of_the_prefactor_per_s": 11.6, "log10_of_the_rate_per_s": {"r²SCAN+rVV10": -15.1, "HSE06+D3(BJ)": -15.7, "rev-vdW-DF2": -13.2, "RPBE+D3(0)": -12.6}, "spread_in_decades": 3.1}}, "landing_from_above": {"height_A": 2.14, "nearest_neighbours_A": {"N": [2.04]}, "moment_in_the_guest's_paw_sphere_muB": 0.0, "guest_bader_charge_e": -0.19, "largest_move_of_a_sheet_atom_A": 0.28, "cell_moment_muB": 0, "gap_between_the_cells_levels_at_Γ_eV": {"r²SCAN+rVV10": 2.72, "HSE06+D3(BJ)": 3.64}}, "top_of_the_path": {"height_A": -0.7, "nearest_neighbours_A": {"O": [1.87], "B": [1.91, 2.19]}, "moment_in_the_guest's_paw_sphere_muB": 0.0, "guest_bader_charge_e": 0.01, "largest_move_of_a_sheet_atom_A": 1.48, "sheet_bonds_opened": ["B–O from 1.37 to 2.63 Å"], "cell_moment_muB": 0, "gap_between_the_cells_levels_at_Γ_eV": {"r²SCAN+rVV10": 2.71, "HSE06+D3(BJ)": 3.63}, "energy_of_deforming_the_sheet_alone_eV": 6.58}, "path": {"about": "From above to below, in r²SCAN+rVV10 on the quicker settings. Energies count from the landing from above, and the images' include the smearing's entropy. Images are only roughly relaxed, on springs, and can lie a few per cent over a saddle. Of two humps in a hop that mirror each other only one was climbed.", "steps": [{"minimum_eV": 0.0, "height_A": 2.14, "nearest_neighbours_A": {"N": [2.04]}}, {"hop": "climbed", "top_eV": 3.54, "images_height_A": [2.14, 2.17, 2.18, 2.56, 2.24, 2.19, 2.04, 1.89, 1.72, 1.43, 1.06, 0.67, 0.15, -0.7, -1.09, -1.43, -1.69, -1.97, -2.16], "images_eV": [0.0, 0.1, 0.39, 0.44, 0.8, 1.32, 1.63, 1.62, 1.6, 1.59, 1.87, 2.43, 3.04, 3.54, 3.36, 2.6, 1.49, 0.77, 0.58], "images_cell_moment_muB": [0.0, 0.0, 0.0, 2.0, 0.0, 0.0, 0.0, 0.0, 0.0, 0.0, 0.0, 0.0, 0.0, 0.0, 0.0, 0.0, 0.0, 0.0, 0.0]}, {"minimum_eV": 0.58, "height_A": -2.16, "nearest_neighbours_A": {"O": [2.01]}}, {"hop": "not climbed, as it looked far lower than the highest"}, {"minimum_eV": 0.02, "height_A": -2.17, "nearest_neighbours_A": {"N": [2.04]}}, {"hop": "not climbed, as it looked far lower than the highest"}, {"minimum_eV": 0.0, "height_A": -2.14, "nearest_neighbours_A": {"N": [2.04]}}], "crosses_this_far_from_the_axis_A": 0.9, "higher_paths_tops_eV": [3.99]}, "structures": {"about": "Cartesian positions in Å, from r²SCAN+rVV10, of the guest and then of 24 of the sheet's atoms about its way.", "cell": [[14.99, 0.0, 0.0], [-7.495, 12.982, 0.0], [0.0, 0.0, 14.0]], "empty": ["O 1.33 -0.77 0.00", "B -1.22 2.17 0.00", "O 0.00 1.54 0.00", "N -1.25 3.61 0.00", "B 1.27 -2.14 0.00", "N 2.50 -2.89 0.00", "B 2.49 -0.03 0.00", "N 3.75 -0.72 0.00", "B 1.22 2.17 0.00", "N 2.46 1.42 0.00", "B 0.00 4.33 0.00", "N 1.25 3.61 0.00", "B 3.75 -2.17 0.00", "B -5.00 0.00 0.00", "N -3.75 -0.72 0.00", "B -3.75 -2.17 0.00", "N -2.50 -2.89 0.00", "B -2.49 -0.03 0.00", "O -1.33 -0.77 0.00", "B -3.72 2.15 0.00", "N -2.46 1.42 0.00", "B 0.00 -4.30 0.00", "B -1.27 -2.14 0.00", "N 0.00 -2.84 0.00"], "landing_from_above": ["Se -2.43 1.40 2.33", "O 1.33 -0.77 -0.06", "B -1.18 2.20 0.19", "O 0.01 1.54 0.08", "N -1.25 3.62 0.06", "B 1.27 -2.14 -0.04", "N 2.51 -2.89 -0.04", "B 2.49 -0.03 -0.04", "N 3.75 -0.73 -0.04", "B 1.23 2.17 0.02", "N 2.46 1.42 -0.02", "B 0.00 4.34 0.01", "N 1.25 3.62 0.01", "B 3.75 -2.17 -0.04", "B -5.00 0.00 0.04", "N -3.76 -0.73 0.04", "B -3.76 -2.17 0.00", "N -2.51 -2.89 -0.01", "B -2.49 -0.08 0.17", "O -1.33 -0.78 0.06", "B -3.76 2.17 0.18", "N -2.46 1.42 0.28", "B 0.00 -4.30 -0.04", "B -1.27 -2.15 0.01", "N 0.00 -2.84 -0.03"], "top_of_the_path": ["Se -0.84 -0.42 -0.28", "O 1.49 -0.85 -1.03", "B -1.26 2.27 0.79", "O 0.01 1.68 0.84", "N -1.27 3.68 0.50", "B 1.35 -2.23 -0.84", "N 2.56 -2.94 -0.56", "B 2.49 -0.06 -0.45", "N 3.76 -0.75 -0.29", "B 1.19 2.18 0.31", "N 2.37 1.37 -0.08", "B -0.01 4.36 0.29", "N 1.24 3.62 0.19", "B 3.78 -2.19 -0.37", "B -5.01 0.01 0.36", "N -3.77 -0.71 0.48", "B -3.69 -2.13 0.13", "N -2.45 -2.88 -0.19", "B -2.61 0.08 0.91", "O -1.52 -0.58 1.45", "B -3.77 2.22 0.57", "N -2.54 1.56 0.89", "B 0.04 -4.39 -0.61", "B -1.17 -2.29 -0.52", "N 0.06 -2.96 -0.85"]}, "run_times": ["r²SCAN+rVV10 relaxations of the perfect sheet's unit in VASP, at eight lattice constants (2 atoms): 412 s on 8 vCPUs (AMD EPYC).", "r²SCAN+rVV10 relaxation in VASP, with any trials of other spin states, 7 runs (71 to 72 atoms): 253 to 8,591 s each on 16 vCPUs (AMD EPYC, Intel Xeon).", "a search for resting places and paths, by the learned potential PET-MAD-S 1.6 (72 atoms): 1,667 s on 8 vCPUs (AMD EPYC).", "r²SCAN+rVV10 relaxation of one image across its path, in VASP, 31 runs (72 atoms): 364 to 3,521 s each on 16 vCPUs (AMD EPYC, Intel Xeon).", "r²SCAN+rVV10 search for a saddle in VASP, with the guest's vibrations and any trials of other spin states there, 2 runs (72 atoms): 864 to 1,211 s each on 16 vCPUs (AMD EPYC, Intel Xeon).", "single points in VASP, with any trials of other spin states, by r²SCAN+rVV10, rev-vdW-DF2, RPBE+D3(0), 3 runs (71 to 72 atoms): 409 to 1,103 s each on 16 vCPUs (AMD EPYC, Intel Xeon).", "single points in VASP, with any trials of other spin states, by r²SCAN+rVV10, HSE06+D3(BJ), 3 runs (71 to 72 atoms): 275 to 555 s each on 32 vCPUs (AMD EPYC, Intel Xeon).", "single points in VASP, with any trials of other spin states, by r²SCAN+rVV10 (71 atoms): 292 s on 16 vCPUs (AMD EPYC).", "the guest's vibrations by finite differences, in r²SCAN+rVV10, in VASP (72 atoms): 464 s on 16 vCPUs (AMD EPYC).", "single points in VASP, with any trials of other spin states, by r²SCAN+rVV10, rev-vdW-DF2, RPBE+D3(0) (1 atoms): 380 s on 8 vCPUs (AMD EPYC).", "single points in VASP, with any trials of other spin states, by r²SCAN+rVV10, HSE06+D3(BJ) (1 atoms): 263 s on 8 vCPUs (AMD EPYC).", "single points in VASP, with any trials of other spin states, by r²SCAN+rVV10 (1 atoms): 141 s on 8 vCPUs (AMD EPYC)."]}